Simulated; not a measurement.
{"title": "Co-reactant's ligand exchange, on α-cristobalite SiO₂(101) with 4.9 single silanols per nm²: first Hf(NEtMe)₄ binds at O–H and loses NEtMe as HNEtMe; and in this step MeOH replaces the grafted group's NEtMe with OMe, releasing HNEtMe", "sort": "co-reactant's ligand exchange", "process": "Steps of this sort occur in a co-reactant's half-cycle of atomic layer deposition. These molecules and this surface are one of many combinations that were calculated for comparison, and need not be a working process.", "equation": "O–Hf(NEtMe)₃* + MeOH → O–Hf(NEtMe)₂(OMe)* + HNEtMe", "notation": "A star marks what is bound to the surface. The atoms before a grafted atom count the surface's hydrogens that its ligands have taken, and it may be bonded to more. NEtMe is ethylmethylamido.", "surface": "α-cristobalite SiO₂(101) with 4.9 single silanols per nm², carrying the product of O–H* + Hf(NEtMe)₄ → O–Hf(NEtMe)₃* + HNEtMe. Its Hf atom is bonded to one O and one OH of the face's own", "molecules": ["Hf(NEtMe)₄, tetrakis(ethylmethylamido)hafnium (TEMAH)", "MeOH, methanol", "HNEtMe, ethylmethylamine"], "series": [{"series": "on α-cristobalite SiO₂(101) with 4.9 single silanols per nm²: first M(NEtMe)₄ binds at O–H and loses NEtMe as HNEtMe; and in this step MeOH replaces the grafted group's NEtMe with OMe, releasing HNEtMe", "what_changes": "the central atom M", "here": "Hf"}, {"series": "on α-cristobalite SiO₂(101) with 4.9 single silanols per nm²: first HfL₄ binds at O–H and loses L as HL; and in this step MeOH replaces the grafted group's L with OMe, releasing HL", "what_changes": "the ligand L", "here": "NEtMe"}, {"series": "on α-cristobalite SiO₂(101) with 4.9 single silanols per nm²: first Hf(NEtMe)₄ binds at O–H and loses NEtMe as HNEtMe; and in this step HY replaces the grafted group's NEtMe with Y, releasing HNEtMe", "what_changes": "the molecule HY", "here": "MeOH"}], "method": {"slab": "The slab was cut from the bulk crystal, with two sheets of tetrahedra. Its lowest layers are held at the bulk's places, and their cut bonds are capped with H. Its top was annealed with the learned potential PET-MAD-S 1.6, and r²SCAN+rVV10 then chose among several forms. The cell has r²SCAN+rVV10's own lattice constants. For this record DFT relaxed all but the 40 held atoms of the slab's 148 (HfSi₃₂C₉H₃₉N₃O₆₄), in a periodic cell of 12.86 by 12.86 Å at 99° (1.63 nm²) that is 27.5 Å high.", "dft": "Plane-wave PAW DFT in our DFT code, with a cutoff of 540 eV (around which the plane waves fade out), the Γ point alone, Gaussian smearing of 0.01 eV and a dipole correction. Each gas is one molecule in a box, at the same cutoff. Structures were converged on r²SCAN+rVV10's own forces, to 0.03 eV/Å unless a doubt says otherwise, by our optimiser, in which a learned potential only chooses the next point. Each energy is then a single point with a search for lower electronic states, magnetic ones included. The values in HSE06-D3(BJ), rev-vdW-DF2, RPBE and ωB97M-V are such single points on r²SCAN+rVV10's structures, and not those methods' own minima or saddles. RPBE has no dispersion term, so can put a state that dispersion binds, as it does a large adsorbed molecule, far too high.", "search": "Paths were searched with the potential PET-MAD (PET-MAD-S 1.6, learned from r²SCAN without spin), with D3(BJ) added. From 9 choices of reacting atoms it relaxed 312 poses with the bonds half made, tried to climb from 34 of them to saddles, and drove the bonds from 20 other starts, and found 39 paths, repeats included. The choices were of these sorts: at the grafted Hf, with the molecule's hydrogen going straight to the NEtMe; at the grafted Hf, with the molecule's proton passed on by an OH bonded to one Si; at the grafted Hf, with the molecule's proton passed on by an OH bonded to one Hf and one Si. A second learned potential made 168 further searches for saddles and relaxed 200 poses of the adsorbed gas. 7 of the lowest paths were then tried in DFT. The record gives one that runs downhill from the gas if there is one, and otherwise the lowest, preferring those without side reactions. Each saddle has a negative curvature in DFT, and was followed down on both sides. A lower path, or another reaction altogether, may exist. Any barrier between the gas and the path's start wasn't searched for in DFT.", "zero_point_terms": "They are harmonic, from the vibrations of 13 atoms at and around the reacting bonds, with all the others held. Each is for r²SCAN+rVV10's own states, and needn't suit a method whose value is between others. None is given for a value whose free molecule isn't wholly among those atoms.", "warnings": "The optimiser's points go through the program's interface for dynamics, which can warn of a trajectory's energy whenever the search jumps to an unrelated structure. A real change of electronic state at a given structure shows against its single point, and is then listed as a doubt."}, "known_errors": ["This sort of step missed our check against measurements. Against 4 measured apparent activation energies, of silanes with silica's OH and of water with Al–CH₃, with zero-point terms added, r²SCAN+rVV10 was off by 0.27 eV on average (31% of their mean size), and too low in 2. On the same structures the error was 0.26 eV (30%) in HSE06-D3(BJ), 0.28 eV (33%) in rev-vdW-DF2, 0.48 eV (56%) in RPBE. Of 5 differences over 0.3 eV between those cases, r²SCAN+rVV10 had the right sign in 3, and was off by 0.45 eV (55%) on average. One reference was measured in supercritical CO₂, and one is our slope through two measured rates. No barrier of a metal precursor, or on a nitride, was checked. As a rough test of energies, one molecule's ligand exchanges in r²SCAN+rVV10 released this share of a whole cycle's measured heat, which includes the film's condensation: 72% for Al₂O₃.", "In 97 random steps of this kind, searched with one potential, a second search with twice the tries found a path more than 0.1 eV lower, or one with no barrier, in 16, where barriers averaged 0.9 eV. Three slower ones hadn't ended, and neither search can find a mechanism that wasn't among its routes.", "On our structures, mostly of non-metals, VASP's single points repeated 133 of r²SCAN+rVV10's barriers to 0.008 eV on average (1% of their mean size), and 159 reaction energies to 0.012 eV (1%). A finer k-mesh moved such values by under 0.01 eV on average (under 1%), and by 0.17 eV at most.", "Energies are electronic ones, extrapolated to no smearing, with no zero-point, thermal or entropy terms and no spin–orbit coupling. They hold for this slab and coverage, and the slab's size wasn't varied for this case."], "doubts": ["Some of these results are doubtful; see the notes after them."], "reacting_bonds": {"site_and_mechanism": "at the grafted Hf, with the molecule's proton passed on by an OH bonded to one Hf and one Si", "bonds_to_form": ["Hf112–O150", "H154–O104", "H108–N115"], "bonds_to_break": ["O150–H154", "O104–H108"], "bonds_free_to_break_or_stay": ["Hf112–N115"]}, "outcome": "One saddle was found on the path. The path's largest rise is from the path's end to the products apart.", "values": [{"quantity": "barrier", "definition": "The energy of the saddle less that of the adsorbed complex. The path itself starts 0.13 eV above the latter, and no barrier between those two was calculated.", "eV": {"r²SCAN+rVV10": 0.22, "HSE06-D3(BJ)": 0.27, "rev-vdW-DF2": 0.22, "RPBE": 0.18, "ωB97M-V": 0.28}, "agreement": "The slab's 4 methods with dispersion span 0.06 eV, or 27% of r²SCAN+rVV10's value.", "zero_point_term_to_add_eV": {"r²SCAN+rVV10": -0.11}}, {"quantity": "saddle's energy from the gas", "definition": "The energy of the saddle less that of the reactants apart. It's negative where the saddle lies below the gas's level.", "eV": {"r²SCAN+rVV10": -0.69, "HSE06-D3(BJ)": -0.55, "rev-vdW-DF2": -0.6, "RPBE": 0.1, "ωB97M-V": -0.57}, "agreement": "The slab's 4 methods with dispersion agree on the sign, and span 0.14 eV, or 20% of r²SCAN+rVV10's value. RPBE, without dispersion, has the opposite sign to r²SCAN+rVV10."}, {"quantity": "reverse barrier", "definition": "The energy of the saddle less that of the path's end.", "eV": {"r²SCAN+rVV10": 0.38, "HSE06-D3(BJ)": 0.41, "rev-vdW-DF2": 0.37, "RPBE": 0.47, "ωB97M-V": 0.44}, "agreement": "The slab's 4 methods with dispersion span 0.07 eV, or 18% of r²SCAN+rVV10's value.", "zero_point_term_to_add_eV": {"r²SCAN+rVV10": -0.13}}, {"quantity": "largest rise", "definition": "Each method's own largest rise from one state to a later one, between the reactants and the products, among the states that it calculated. In r²SCAN+rVV10 it's from the path's end to the products apart.", "eV": {"r²SCAN+rVV10": 0.73, "HSE06-D3(BJ)": 0.6, "rev-vdW-DF2": 0.58, "RPBE": 0.18, "ωB97M-V": 0.74}, "agreement": "The slab's 4 methods with dispersion span 0.16 eV, or 22% of r²SCAN+rVV10's value."}, {"quantity": "adsorption energy", "definition": "The energy of the adsorbed complex less that of the reactants apart. It's negative where the gas binds, before it reacts. Only places near the reacting sites were searched.", "eV": {"r²SCAN+rVV10": -0.91, "HSE06-D3(BJ)": -0.82, "rev-vdW-DF2": -0.82, "RPBE": -0.08, "ωB97M-V": -0.85}, "agreement": "The slab's 4 methods with dispersion agree on the sign, and span 0.09 eV, or 10% of r²SCAN+rVV10's value. RPBE, without dispersion, has the same sign as r²SCAN+rVV10."}, {"quantity": "reaction energy", "definition": "The energy of the products apart less that of the reactants apart. It's negative where the step releases energy. The surface after was relaxed from this path's end, and may not be in its lowest form.", "eV": {"r²SCAN+rVV10": -0.35, "HSE06-D3(BJ)": -0.36, "rev-vdW-DF2": -0.38, "RPBE": -1.07, "ωB97M-V": -0.28}, "agreement": "The slab's 4 methods with dispersion agree on the sign, and span 0.10 eV, or 29% of r²SCAN+rVV10's value. RPBE, without dispersion, has the same sign as r²SCAN+rVV10."}, {"quantity": "reaction energy to the lowest product found", "definition": "The same equation's energy, to the lowest product of a separate search over sites and conformers, which a learned potential proposed and DFT relaxed. No path to that product was calculated. This case's series take this value. Its route or site, before it relaxed: at the grafted Hf, with the molecule's hydrogen going straight to the NEtMe. In it Hf112 is bonded to O98, O150, N127, N139 and O104; O150 is bonded to C149 and Hf112.", "eV": {"r²SCAN+rVV10": -0.75, "HSE06-D3(BJ)": -0.73, "rev-vdW-DF2": -0.73, "RPBE": -1.08, "ωB97M-V": -0.73}, "agreement": "The slab's 4 methods with dispersion agree on the sign, and span 0.02 eV, or 3% of r²SCAN+rVV10's value. RPBE, without dispersion, has the same sign as r²SCAN+rVV10."}, {"quantity": "reaction energy before anything leaves", "definition": "The energy of the path's end less that of the reactants apart.", "eV": {"r²SCAN+rVV10": -1.08, "HSE06-D3(BJ)": -0.96, "rev-vdW-DF2": -0.97, "RPBE": -0.36, "ωB97M-V": -1.01}, "agreement": "The slab's 4 methods with dispersion agree on the sign, and span 0.12 eV, or 11% of r²SCAN+rVV10's value. RPBE, without dispersion, has the same sign as r²SCAN+rVV10."}, {"quantity": "desorption energy of what leaves", "definition": "The energy of the products apart less that of the path's end. It includes the surface's relaxation afterwards, and no barrier to it was searched for.", "eV": {"r²SCAN+rVV10": 0.73, "HSE06-D3(BJ)": 0.6, "rev-vdW-DF2": 0.58, "RPBE": -0.71, "ωB97M-V": 0.74}, "agreement": "The slab's 4 methods with dispersion agree on the sign, and span 0.16 eV, or 22% of r²SCAN+rVV10's value. RPBE, without dispersion, has the opposite sign to r²SCAN+rVV10."}], "rate_constants": {"about": "log₁₀ of rates in s⁻¹ over one saddle at one site, by harmonic transition-state theory. Each takes its method's energies, and r²SCAN+rVV10's quantum vibrations of the atoms that the zero-point terms cover, with those under 50 cm⁻¹ raised to that. The spread is that of the methods with dispersion. It isn't the whole error, since tunnelling, other paths, anharmonic motion and the other atoms' entropy are left out. None is given where a barrier is too low for the theory, or from a molecule that the method binds by under 3kT. They haven't been checked against measurements, and aren't rates of growth or etching.", "tables": [{"of": "From the adsorbed complex over the saddle. The molecule can desorb instead, so this doesn't rank gases by how readily they react. The products lie above this saddle, so the whole step can be far slower.", "rates": [{"celsius": 100, "log10_per_second": {"r²SCAN+rVV10": 11.2, "HSE06-D3(BJ)": 10.5, "rev-vdW-DF2": 11.2, "RPBE": null, "ωB97M-V": 10.3}, "spread_in_decades": 0.9}, {"celsius": 200, "log10_per_second": {"r²SCAN+rVV10": 11.6, "HSE06-D3(BJ)": 11.0, "rev-vdW-DF2": 11.5, "RPBE": null, "ωB97M-V": 10.9}, "spread_in_decades": 0.7}, {"celsius": 300, "log10_per_second": {"r²SCAN+rVV10": 11.8, "HSE06-D3(BJ)": 11.3, "rev-vdW-DF2": 11.8, "RPBE": null, "ωB97M-V": 11.2}, "spread_in_decades": 0.6}, {"celsius": 400, "log10_per_second": {"r²SCAN+rVV10": 12.0, "HSE06-D3(BJ)": 11.6, "rev-vdW-DF2": 12.0, "RPBE": null, "ωB97M-V": 11.5}, "spread_in_decades": 0.5}]}, {"of": "Backwards from the path's end over the saddle. The molecule can desorb instead, so this doesn't rank gases by how readily they react.", "rates": [{"celsius": 100, "log10_per_second": {"r²SCAN+rVV10": 9.4, "HSE06-D3(BJ)": 9.0, "rev-vdW-DF2": 9.6, "RPBE": null, "ωB97M-V": 8.6}, "spread_in_decades": 1.0}, {"celsius": 200, "log10_per_second": {"r²SCAN+rVV10": 10.2, "HSE06-D3(BJ)": 9.9, "rev-vdW-DF2": 10.3, "RPBE": null, "ωB97M-V": 9.5}, "spread_in_decades": 0.8}, {"celsius": 300, "log10_per_second": {"r²SCAN+rVV10": 10.7, "HSE06-D3(BJ)": 10.4, "rev-vdW-DF2": 10.8, "RPBE": null, "ωB97M-V": 10.2}, "spread_in_decades": 0.6}, {"celsius": 400, "log10_per_second": {"r²SCAN+rVV10": 11.1, "HSE06-D3(BJ)": 10.9, "rev-vdW-DF2": 11.2, "RPBE": null, "ωB97M-V": 10.6}, "spread_in_decades": 0.6}]}]}, "states": {"about": "All of these are r²SCAN+rVV10's, unless a key names another method. An atom's number is its place in the cell, and a bonded neighbour is any atom within about 1.3 times the sum of the covalent radii, which at a saddle can be a mere contact. Energies count from the surface before the step, with any arriving gas far away. An imaginary wavenumber is from DFT's curvature along a direction that the optimiser's model gave, so its size is a lower limit. Stiff vibrations are the harmonic ones above 1300 cm⁻¹, of the atoms around the reacting bonds alone. A slab's gap and edges are those of the whole thin slab at its k-points, surface states and underside included, so they aren't the material's own. Where a molecule has no bound empty level, its LUMO is a state of its box. The dipole is the whole cell's, and is positive where its positive end is on top.", "in_order": [{"state": "the surface before the step", "is": "a minimum", "lengths_Å": {"H108–N115": 3.83, "O104–H108": 0.97, "Hf112–N115": 2.11}, "stiff_vibrations_per_cm": [3767], "bonded_neighbours_Å": {"O104": "H108 0.97, Si81 1.65, Hf112 2.53", "H108": "O104 0.97", "Hf112": "O98 1.99, O104 2.53, N127 2.03, N139 2.04, N115 2.11", "N115": "C116 1.46, C114 1.48, Hf112 2.11"}, "bader_charges_e": {"O104": -1.46, "H108": 0.63, "Hf112": 2.52, "N115": -1.26}, "gap_eV": {"r²SCAN+rVV10": 3.57, "HSE06-D3(BJ)": 4.36}, "band_edges_from_the_vacuum_eV": {"r²SCAN+rVV10": {"highest_filled": -4.76, "lowest_empty": -1.2}, "HSE06-D3(BJ)": {"highest_filled": -5.38, "lowest_empty": -1.02}}, "dipole_e_Å": 0.29}, {"state": "the arriving gas", "is": "a molecule of CH₄O", "lengths_Å": {"O150–H154": 0.96}, "stiff_vibrations_per_cm": [1361, 3832], "bonded_neighbours_Å": {"O150": "H154 0.96, C149 1.42", "H154": "O150 0.96"}, "bader_charges_e": {"O150": -1.11, "H154": 0.56}, "homo_lumo_gap_eV": {"r²SCAN+rVV10": 6.43, "HSE06-D3(BJ)": 7.07}}, {"state": "the adsorbed complex", "is": "a minimum off the path, the lowest that was found with the gas whole, which may lie at another site", "energy_eV": -0.91, "lengths_Å": {"O150–H154": 0.97, "O150–H108": 1.55, "H154–O106": 2.25}, "stiff_vibrations_per_cm": [1352, 2774, 3696], "bonded_neighbours_Å": {"O106": "H110 0.96, Si83 1.63", "H108": "O104 1.02", "O150": "H154 0.97, C149 1.43", "H154": "O150 0.97"}, "bader_charges_e": {"O106": -1.45, "H108": 0.67, "O150": -1.16, "H154": 0.62, "sum over the atoms from the gas": 0.04}, "gap_eV": {"r²SCAN+rVV10": 3.53, "HSE06-D3(BJ)": 4.31}, "dipole_e_Å": 0.34}, {"state": "the path's start", "is": "a minimum", "energy_eV": -0.77, "lengths_Å": {"Hf112–O150": 2.32, "H154–O104": 2.24, "H108–N115": 1.68, "O150–H154": 0.98, "O104–H108": 1.01, "Hf112–N115": 2.1}, "other_bonds_since_the_reactants": "O104–Hf112 parted"}, {"state": "the saddle", "is": "a saddle", "energy_eV": -0.69, "lengths_Å": {"Hf112–O150": 2.26, "H154–O104": 1.76, "H108–N115": 1.31, "O150–H154": 0.99, "O104–H108": 1.18, "Hf112–N115": 2.18}, "angles_deg": {"H154–O150–Hf112": 113, "N115–Hf112–O150": 80, "O150–H154–O104": 137, "H108–O104–H154": 85, "O104–H108–N115": 176, "Hf112–N115–H108": 93}, "imaginary_wavenumber_per_cm": 571, "stiff_vibrations_per_cm": [1378, 1427, 1575, 3315], "bonded_neighbours_Å": {"O104": "H108 1.18, Si81 1.59", "H108": "O104 1.18, N115 1.31", "Hf112": "O98 1.95, O150 2.26, N139 2.03, N127 2.10, N115 2.18", "N115": "H108 1.31, C116 1.47, C114 1.47, Hf112 2.18", "O150": "H154 0.99, C149 1.43, Hf112 2.26", "H154": "O150 0.99"}, "bader_charges_e": {"O104": -1.53, "H108": 0.57, "Hf112": 2.57, "N115": -1.25, "O150": -1.23, "H154": 0.66}, "gap_eV": {"r²SCAN+rVV10": 4.05, "HSE06-D3(BJ)": 4.73}, "dipole_e_Å": 0.83, "other_bonds_since_the_reactants": "O104–Hf112 parted"}, {"state": "the path's end", "is": "a minimum", "energy_eV": -1.08, "lengths_Å": {"Hf112–O150": 2.03, "H154–O104": 1.01, "H108–N115": 1.03, "O150–H154": 1.58, "O104–H108": 1.84, "Hf112–N115": 2.36}, "stiff_vibrations_per_cm": [1342, 1506, 2912, 3280], "bonded_neighbours_Å": {"O104": "H154 1.01, Si81 1.61", "H108": "N115 1.03", "Hf112": "O98 1.96, O150 2.03, N139 2.03, N127 2.13, N115 2.36", "N115": "H108 1.03, C116 1.48, C114 1.49, Hf112 2.36", "O150": "C149 1.41, Hf112 2.03", "H154": "O104 1.01"}, "bader_charges_e": {"O104": -1.51, "H108": 0.44, "Hf112": 2.57, "N115": -1.15, "O150": -1.25, "H154": 0.66}, "gap_eV": {"r²SCAN+rVV10": 3.9, "HSE06-D3(BJ)": 4.58}, "dipole_e_Å": 0.76, "other_bonds_since_the_reactants": "O104–Hf112 parted"}, {"state": "the surface after the step", "is": "a minimum", "lengths_Å": {"Hf112–O150": 1.95, "H154–O104": 0.98, "O150–H154": 1.73}, "stiff_vibrations_per_cm": [3447], "bonded_neighbours_Å": {"O104": "H154 0.98, Si81 1.62", "Hf112": "O150 1.95, O98 1.95, N139 2.01, N127 2.05", "O150": "C149 1.42, Hf112 1.95", "H154": "O104 0.98"}, "bader_charges_e": {"O104": -1.5, "Hf112": 2.53, "O150": -1.24, "H154": 0.64}, "gap_eV": {"r²SCAN+rVV10": 4.46, "HSE06-D3(BJ)": 5.16}, "band_edges_from_the_vacuum_eV": {"r²SCAN+rVV10": {"highest_filled": -5.18, "lowest_empty": -0.72}, "HSE06-D3(BJ)": {"highest_filled": -5.8, "lowest_empty": -0.65}}, "dipole_e_Å": 0.82, "other_bonds_since_the_reactants": "O104–Hf112 parted"}, {"state": "the leaving gas", "is": "a molecule of C₃H₉N", "lengths_Å": {"H108–N115": 1.01}, "stiff_vibrations_per_cm": [1473, 3494], "bonded_neighbours_Å": {"H108": "N115 1.01", "N115": "H108 1.01, C116 1.45, C114 1.45"}, "bader_charges_e": {"H108": 0.33, "N115": -1.03}, "homo_lumo_gap_eV": {"r²SCAN+rVV10": 5.15, "HSE06-D3(BJ)": 5.6}}]}, "structures": {"about": "Positions in Å of the reacting groups and the atoms that hold them, with the vacuum along +z. The slab is periodic in its plane, so two bonded atoms may be printed a cell apart. The minima and saddles are r²SCAN+rVV10's.", "the path's start": "Si81 5.08 12.25 12.75; O98 1.35 11.21 13.93; O104 4.93 11.38 14.09; H108 4.50 11.74 14.93; Hf112 1.93 11.35 15.80; C113 5.94 11.59 17.19; C114 4.45 11.82 17.43; N115 3.71 12.34 16.28; C116 4.06 13.72 15.95; H117 6.44 12.51 16.90; H118 6.10 10.86 16.39; H119 6.41 11.22 18.10; H120 3.99 10.87 17.73; H121 4.32 12.50 18.28; H122 4.04 14.36 16.84; H123 3.36 14.14 15.23; H124 5.07 13.81 15.52; N127 0.76 13.06 16.21; N139 1.08 10.13 17.20; C149 3.50 8.35 16.25; O150 3.29 9.51 15.42; H151 2.89 8.48 17.13; H152 3.20 7.44 15.71; H153 4.55 8.27 16.52; H154 3.92 9.47 14.68", "the saddle": "Si81 5.09 12.25 12.79; O98 1.32 11.21 13.93; O104 4.92 11.48 14.18; H108 4.42 12.01 15.11; Hf112 1.96 11.44 15.76; C113 6.02 12.19 17.20; C114 4.50 12.23 17.35; N115 3.78 12.58 16.11; C116 3.96 13.99 15.74; H117 6.42 13.16 16.91; H118 6.31 11.47 16.43; H119 6.48 11.90 18.15; H120 4.15 11.24 17.68; H121 4.22 12.94 18.14; H122 3.69 14.66 16.56; H123 3.34 14.23 14.88; H124 5.00 14.19 15.45; N127 0.78 13.11 16.24; N139 1.20 10.20 17.19; C149 3.89 8.73 16.35; O150 3.48 9.80 15.49; H151 3.27 8.79 17.24; H152 3.75 7.77 15.85; H153 4.94 8.85 16.62; H154 4.17 10.02 14.82", "the path's end": "Si81 5.14 12.25 12.77; O98 1.29 11.22 13.92; O104 5.17 11.59 14.24; H108 4.35 12.50 15.61; Hf112 1.89 11.48 15.77; C113 5.66 12.83 17.69; C114 4.15 12.80 17.59; N115 3.66 12.98 16.20; C116 3.70 14.39 15.74; H117 6.07 13.78 17.37; H118 6.10 12.04 17.07; H119 5.98 12.66 18.72; H120 3.77 11.84 17.96; H121 3.70 13.58 18.21; H122 2.91 14.97 16.20; H123 3.56 14.41 14.66; H124 4.67 14.84 15.97; N127 0.68 13.16 16.30; N139 1.07 10.25 17.17; C149 4.15 9.36 16.53; O150 3.54 10.30 15.67; H151 3.67 9.36 17.52; H152 4.06 8.35 16.11; H153 5.21 9.58 16.66; H154 4.55 10.89 14.60"}, "notes_on_the_results": {"doubts": ["One of the potential's lowest adsorbed complexes reacted as DFT relaxed it, by this step or another, so there may be a way with no barrier, or a deeper well before the saddle."]}, "run_times": ["search for the lowest product with the learned potential PET-MAD and D3(BJ), 2 runs (154 to 161 atoms): 1,077 to 1,248 s each on 16 vCPUs (AMD EPYC).", "first guesses at the step's saddles with the learned potential PET-MAD and D3(BJ), 2 runs (154 to 161 atoms): 750 to 890 s each on 16 vCPUs (AMD EPYC, Intel Xeon).", "relaxations with a learned potential, and not DFT, 3 runs (141 to 154 atoms): 31 to 71 s each on one shared H100.", "checks of the proposed structures with the learned potential PET-MAD and D3(BJ), 3 runs (154 to 161 atoms): 67 to 670 s each on 8 vCPUs (AMD EPYC, Intel Xeon).", "r²SCAN+rVV10 relaxation in our DFT code, with the learned potential PET-MAD choosing the steps, 16 runs (112 to 154 atoms): 32 to 210 s each on 16 vCPUs (AMD EPYC, AMD EPYC 9755, Intel Xeon).", "r²SCAN+rVV10 single point in our DFT code, with a search for lower electronic states, 19 runs (112 to 154 atoms): 43 to 236 s each on 16 vCPUs (AMD EPYC, AMD EPYC 9755, Intel Xeon, Intel Xeon 6975P-C).", "r²SCAN+rVV10 relaxation of a molecule in our DFT code, with the learned potential PET-MAD choosing the steps (49 atoms): 60 s on 16 vCPUs (AMD EPYC).", "r²SCAN+rVV10 single point of a molecule in our DFT code, with a search for lower electronic states (49 atoms): 68 s on 16 vCPUs (AMD EPYC).", "search for the step's paths with the learned potential PET-MAD and D3(BJ) (154 atoms): 9,174 s on 16 vCPUs (Intel Xeon).", "searches for saddles and their ends with a learned potential, and not DFT, 3 runs (154 atoms): 32 to 435 s each on one shared H100.", "turning groups about their bonds, with no energies: 3 s on 4 vCPUs (AMD EPYC).", "r²SCAN+rVV10 relaxation of a molecule in our DFT code, with the learned potential PET-MAD choosing the steps, 3 runs (6 to 13 atoms): 16 to 46 s each on 8 vCPUs (AMD EPYC, Intel Xeon).", "r²SCAN+rVV10 single point of a molecule in our DFT code, with a search for lower electronic states, 3 runs (6 to 13 atoms): 18 to 84 s each on 8 vCPUs (AMD EPYC, AMD EPYC 9755).", "r²SCAN+rVV10 search for saddles and their ends in our DFT code, with the learned potential PET-MAD choosing the steps (154 atoms): 1,940 s on 16 vCPUs (AMD EPYC).", "rev-vdW-DF2 single point in our DFT code, with a search for lower electronic states, 2 runs (141 to 148 atoms): 75 s each on 16 vCPUs (AMD EPYC, Intel Xeon 6975P-C).", "RPBE single point in our DFT code, with a search for lower electronic states, 2 runs (141 to 148 atoms): 33 to 64 s each on 16 vCPUs (AMD EPYC, Intel Xeon).", "HSE06-D3(BJ) single point in our DFT code, with a search for lower electronic states (141 atoms): 391 s on 16 vCPUs (AMD EPYC 9755).", "ωB97M-V single point in our DFT code, with a search for lower electronic states (141 atoms): 1,212 s on 16 vCPUs (Intel Xeon 6975P-C).", "rev-vdW-DF2 single point of a molecule in our DFT code, with a search for lower electronic states, 2 runs (6 to 13 atoms): 13 to 35 s each on 8 vCPUs (AMD EPYC, Intel Xeon).", "RPBE single point of a molecule in our DFT code, with a search for lower electronic states, 2 runs (6 to 13 atoms): 7 to 21 s each on 8 vCPUs (AMD EPYC, Intel Xeon).", "HSE06-D3(BJ) single point of a molecule in our DFT code, with a search for lower electronic states, 2 runs (6 to 13 atoms): 14 to 49 s each on 8 vCPUs (AMD EPYC, Intel Xeon).", "ωB97M-V single point of a molecule in our DFT code, with a search for lower electronic states, 2 runs (6 to 13 atoms): 121 to 165 s each on 8 vCPUs (Intel Xeon).", "HSE06-D3(BJ) single point in our DFT code, with a search for lower electronic states (148 atoms): 20 s on one H200.", "ωB97M-V single point in our DFT code, with a search for lower electronic states (148 atoms): 35 s on one H200.", "rev-vdW-DF2 single points on 4 structures in our DFT code, with a search for lower electronic states (154 atoms): 667 s on 16 vCPUs (Intel Xeon).", "RPBE single points on 4 structures in our DFT code, with a search for lower electronic states (154 atoms): 219 s on 16 vCPUs (Intel Xeon).", "HSE06-D3(BJ) single points on 4 structures in our DFT code, with a search for lower electronic states (154 atoms): 2,162 s on 16 vCPUs (Intel Xeon Platinum 8488C).", "a run of our DFT code that needed more memory (154 atoms): 5,108 s on 16 vCPUs (AMD EPYC 9755).", "ωB97M-V single points on 4 structures in our DFT code, with a search for lower electronic states (154 atoms): 3,235 s on 32 vCPUs (Intel Xeon).", "r²SCAN+rVV10 force constants by finite differences in our DFT code, 5 runs (141 to 154 atoms): 673 to 1,362 s each on 16 vCPUs (AMD EPYC, AMD EPYC 9755).", "r²SCAN+rVV10 force constants by finite differences in our DFT code, 2 runs (6 to 13 atoms): 57 to 438 s each on 8 vCPUs (AMD EPYC 9755, Intel Xeon)."]}